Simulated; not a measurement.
{"formula": "UFe8Al4", "space_group": "I4/mmm", "property": "optical response and colour of a metal", "method": {"name": "r²SCAN", "program": "dft", "known_error": "In our tests on 21 metals, its reflectance near 633 nm missed the measured one by 4 percentage points in the median, but by 19 to 28 in copper, TiN and AuAl₂, and in an earlier test by 38 in VN."}, "notes": ["The spectrum is that of independent particles, without local fields or spin–orbit coupling. The free electrons' damping isn't calculated, but taken as 0.1 eV. The transitions between bands are smeared by 0.1 eV, and their lifetimes, which would smooth peaks and dips, are left out.", "A reflectance is a flat surface's at normal incidence, and the colour is that of its mirror reflection in daylight. They and ε are means over polarisations. The film is free-standing and has that mean ε, and the sunlight is AM1.5G. The sphere is far smaller than the wavelength, and a value for a range is a mean over photon energy.", "These are the figures of the magnetic order that is given, and can change much with that order. The plasma energy and colour can be far off if the moments are false. Correlation, which makes the electrons of a narrow f band heavier, is left out, so the real plasma energies are probably lower. r²SCAN misplaces the f levels of uranium, so the transitions from or to them are unreliable.", "The lowest plasmon is taken as the first energy at which ε₁ rises through zero with an ε₂ under 2, or under 5 if that zero is sharp. The strongest peak of energy loss can lie far higher. Over 8 eV ε₁ often grazes zero, so the plasmon can be many eV wide, and another zero could have counted. Its energy hasn't been tested against measurement.", "The remaining notes are on the crystal's structure and ground state.", "r²SCAN puts the magnetic metals Cr, Fe and Co too low in energy beside many of their compounds, so one that has been made can seem unstable, most of all where that element is among its competing phases.", "A partly filled 5f shell has several states in r²SCAN, and a calculation can end in one that is up to 0.1 eV per atom above the lowest, with another gap and another ranking of the magnetic orders. In our tests, r²SCAN's volumes for metals with moments on uranium ran from 4% too small to 7% too large.", "DFT can miss strong correlation in the 5f bands of uranium, so the real states at the Fermi level may be quite different.", "r²SCAN can give a metal moments that are too large, or that the real one lacks, and can choose the wrong order."], "caution": "The crystal's structure or ground state is in some doubt; see the notes after the results.", "values": {"unscreened_plasma_energy_of_free_electrons_eV": 3.25, "least_unscreened_plasma_energy_over_polarisations_eV": 3.12, "polarisation_of_plasmon_and_onset": "none, as they are those of the mean ε", "lowest_plasmon_eV": 16.79, "interband_onset_eV": null, "reflectance_percent": {"450 nm": 55, "550 nm": 60, "633 nm": 63, "650 nm": 64}, "permittivity_at_633_nm": {"ε1": -7.9, "ε2": 22}, "interband_ε2": {"0.5 eV": 89, "0.75 eV": 70, "1 eV": 52, "1.25 eV": 39, "1.5 eV": 36, "2 eV": 21, "3 eV": 14, "5 eV": 7.5}, "plasmonic_quality_−ε1/ε2_at_633_nm": 0.36, "colour_CIELAB": {"L*": 82, "a*": -1, "b*": 5, "C*": 5}, "sunlight_absorbed_by_an_opaque_piece_percent": 36, "daylight_through_a_10_nm_film_percent": 21, "width_of_hyperbolic_range_eV": 0.0, "absorption_of_a_small_sphere_in_water_um2_per_um3": {"400 to 700 nm": 15, "700 to 1350 nm": 3.8}, "mean_interband_ε2_from_800_to_2500_nm": 54}, "structure": {"cell": {"a": 8.633, "c": 4.843}, "sites": [["U", "2a", 0, 0, 0], ["Fe", "8f", 0.25, 0.25, 0.25], ["Fe", "8j", 0.2798, 0.5, 0], ["Al", "8i", 0.3492, 0, 0]], "relaxed_in": "r²SCAN", "starting_structure": "a calculated one from the Materials Project"}, "ground_state": {"method": "r²SCAN", "program": "dft", "energy_above_hull_meV_per_atom": 83, "magnetic_order": "ferrimagnetic"}, "notes_on_the_results": {"notes": ["The free electrons' plasma energy is 3.25 eV (3.3 across c and 3.1 along c). With the transitions between bands, the lowest plasmon lies at 16.79 eV, where the mean ε₁ rises through zero and ε₂, with the free electrons' part, is 0.78.", "The mean ε₂ of the transitions between bands is already over 1 at 0.3 eV, the lowest energy that is looked at, so no onset is given. A clear window, in which it stays under 1 just above the plasmon, is looked for only where the plasmon lies under 5 eV.", "At 633 nm, depending on the polarisation, it reflects 62% across c and 65% along c, a contrast of 3 points.", "The absorption of a small sphere of it in water has no strong, clear peak between 0.5 and 5 eV, but rises to 67 μm² per μm³ by 5 eV. The sphere's plasmon needs ε₁ near −3.5 and a small ε₂.", "From 0.48 eV to 0.95 eV, ε₁ is negative for one polarisation and positive for another, and that is the widest of several such stretches. But to count as hyperbolic it has to be larger in size than ε₂ in both, and no such range is 0.05 eV wide. Within that stretch it comes nearest at 0.71 eV, where ε is −13 + 80i across c and 12 + 68i along c.", "The remaining notes are on the crystal's structure and ground state.", "The ground state's moments on uranium are the spins alone, without the orbital moments that spin–orbit coupling brings. The real moments on uranium, and their order, may be quite different, and in many such metals they vanish."]}, "run_times": {"this_property": ["r²SCAN single point with independent-particle optics (13 atoms, 500 k-points, 109 empty bands, spin-polarised): 25 min on 16 vCPUs (AMD EPYC)."]}}